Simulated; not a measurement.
{"formula": "Fe2B", "space_group": "I4/mcm", "property": "magnetocrystalline anisotropy and orbital moments", "method": {"name": "r²SCAN with spin–orbit coupling, in the projected form, by second variation, summed by tetrahedra, without the spins' canting", "program": "dft", "known_error": "On 20 ferromagnetic metals in our tests, given their measured structures and orders, it had the measured easy direction for 16 and the anisotropy constant within a factor of two for 10, but another order can reverse its sign. r²SCAN has no unique form for spins that can tilt. On 60 random magnets with small cells, in the DFT code but with smearing, older PAW data and coarser k-meshes, the spin–orbit part in its multicollinear form, which we trust less, differed from the projected form's by a median of 21%, and had the other sign for 6."}, "notes": ["The anisotropy is for 0 K, and includes the dipolar energy. We haven't tested the orbital moments against measurements.", "The remaining notes are on the crystal's structure and ground state.", "r²SCAN can give a metal moments that are too large, or that the real one lacks, and can choose the wrong order."], "caution": "Some of these results are doubtful; see the notes after them.", "values": {"anisotropy_constant_MJ_per_m3": 0.13, "anisotropy_energy_meV_per_magnetic_atom": 0.011, "easy_axis": "c", "direction_is_clear_of_the_k_point_error": false, "spin_magnetisation_T": 1.97, "orbital_moments_μB": {"spins along c": {"Fe": 0.062, "B": -0.002}, "spins along a": {"Fe": 0.062, "B": -0.002}}}, "measured": ["The measured direction of the moments is in the basal plane, below 593 K, from magnetisation curves, on a single crystal (Edström et al., arXiv:1502.05916, 2015).", "A measured direction is that of the real order, which may not be the calculated one, and can change with temperature.", "Measured: magnetic anisotropy constant 0.43 MJ/m³ (magnitude only).", "Measured: magnetic anisotropy constant -0.43 MJ/m³ (tetragonal, 293 K).", "Measured: saturation magnetisation 1.51 T (293 K)."], "structure": {"cell": {"a": 5.095, "c": 4.231}, "sites": [["Fe", "8h", 0.1676, 0.6676, 0], ["B", "4a", 0, 0, 0.25]], "relaxed_in": "r²SCAN", "starting_structure": "a measured one from the Crystallography Open Database"}, "ground_state": {"method": "r²SCAN", "program": "dft", "energy_above_hull_meV_per_atom": 0, "magnetic_order": "ferromagnetic"}, "notes_on_the_results": {"notes": ["Spin–orbit coupling is added to the collinear state by second variation. In r²SCAN the spin moments within atomic spheres are Fe 2.46, B −0.18 μB.", "The easy axis comes out as c. Spins at right angles to it, along a, cost 0.0114 meV per magnetic atom more, so K = 0.133 MJ/m³, to within about 0.172 from the k-points and how they are summed. K is too near its error, so which direction is easier isn't settled.", "In meV per magnetic atom, the energy along a less that along c is made of −0.0304 from spin–orbit coupling in second variation with smearing, +0.0294 from removing the smearing and +0.0123 from the dipolar fields between the atoms (without a sample's shape). Half the change in each element's spin–orbit energy is Fe −0.0332, B −0.0001. That splits what two elements cause together equally between them, and would add up to the first part if second order were exact. The shares leave out what removing the smearing adds, so they are at best a rough guide to which element causes the anisotropy.", "Orbital moments are means over a site's atoms, projected on orthogonalised (Löwdin) atomic orbitals, in second variation, and positive where parallel to the atom's spin.", "The anisotropy field 2|K|/M would be 0.169 T and the hardness 0.21, but no field, magnetic hardness or energy product is given as a value, since K's sign isn't settled.", "The dipolar part is summed over the spin density of the run without spin–orbit coupling. It leaves out each atom's field on itself, taking an atom to be all the points that lie nearest to it. With touching spheres as the atoms, it would be +0.0121 meV per magnetic atom, in place of +0.0123.", "In its projected form, r²SCAN sees the spin density only along the direction that is being tested, so a tilt of the spins away from that direction has no exchange field. Symmetry lets the spins cant when they lie along some of these directions. The projected form leaves out the energy of that canting, which can exceed the whole anisotropy, and reverse its sign.", "The finest k-mesh has 19,683 points. The directions' energies are summed on it by tetrahedra, which have no smearing but converge more slowly with the k-mesh. The density, the spin and orbital moments and the elements' shares have a Gaussian smearing of 0.1 eV. The PAW data and the cutoff, of 561 eV, are the defaults of the DFT code.", "The remaining notes are on the crystal's structure and ground state.", "Learned potentials relaxed some other structures of this formula and put them higher, and DFT didn't calculate them, so one may still be lower."]}, "run_times": {"this_property": ["r²SCAN single point (6 atoms, 9×9×9 k-mesh, spin-polarised): 11 s on 4 vCPUs (Intel Xeon).", "NumPy and SciPy, dipolar sum over the spin density: 3 s on 4 vCPUs (Intel Xeon).", "r²SCAN single point with force-theorem magnetic anisotropy, continued from the converged state, 2 runs (6 atoms, 9×9×9 k-mesh, spin-polarised): 87 s (18×18×18 k-mesh for the non-self-consistent bands) and 3.0 min (27×27×27 k-mesh for the non-self-consistent bands) on 4 vCPUs (Intel Xeon).", "Together these used 19 vCPU-minutes."]}}